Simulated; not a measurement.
{"material": "amorphous SiO₂/largely crystalline HfO₂ with an oxide layer of 50% Al and 50% Ho, at 10.9×10¹⁴ cations/cm²", "family": "thinner and thicker dipole layers between amorphous silica and largely crystalline hafnia", "design": {"dopant": "Al", "codopant": "Ho", "share": 50, "cations": 12}, "added_cations_1e14_per_cm2": {"Al": 5.44, "Ho": 5.44}, "method": "Learned potentials made this structure. NEP89 quenched the two films, and PET-MAD relaxed them, and then, with every mass set to 25 u, melted the middle of the stack at 5000 K, held it at 3200 K for 4.5 ps, cooled it to 1400 K in 9 ps and then to 100 K, and relaxed it. r²SCAN in our DFT code at 500 eV (PAW, Γ point, dipole correction) then relaxed it for up to 12 steps, towards 0.12 eV/Å. Atoms tagged 0 stayed where the potentials put them, and those tagged 2 moved as one body. The undoped stacks' and crystalline oxides' values were calculated beforehand in our DFT code, with the same PAW files. A threshold shift is the vacuum step of a blank, which is the same stack with a layer of HfO₂, less this stack's. The learned potential is poor for open 4f shells, so it melted Y in place of Ho, and only the DFT relaxation tells the two apart. There Ho is trivalent, with its 4f electrons held in the core, so their levels are left out of the gap. The blank's layer has as many cations as this one. What HSE06 adds to the blank is taken from a blank with eight. No cell was tested for whether bonds still join the silica to the hafnia.", "check_against_measurements": "At this dose the method failed its check. With La, Al and Y, mean shifts from the blank were 0.37 V off, where predicting no shift gives 0.29, though the three came out in the measured order. From the stack with no layer, which wasn't the check's zero, they were 0.20 V off. The measured values were interpolated or scaled from other doses, and the other elements and quantities are unchecked at this one. Measured with Al alone, in other stacks: +40 mV for each 10¹⁴/cm² (Suarez-Segovia et al., IEEE Electron Device Letters), and +0.12 V for 0.56 nm of its oxide (Zheng et al., IEEE Transactions on Electron Devices, 2022). No measured shift was compared for Ho.", "limits": "There is no silicon channel, gate metal or fixed charge, and the layer was put at the interface by hand. The potentials have no explicit long-range electrostatics. PET-MAD's energies favour large dipoles more than r²SCAN's do, so it probably exaggerates differences between layers. The slab's free faces can set its gap. The melt's height is fixed by an assumed volume for each oxide, which the added thickness mostly repeats.", "note": "This is one small glass. Its step scatters from glass to glass by 0.6 to 1.2 V, depending on the layer, so only the mean of many is a prediction. A state's shares are as our DFT code divides it among the atoms, and another division would give other shares.", "caution": "Some of these results are doubtful; see the notes after them.", "zero_of_the_shifts": "The blank only adds HfO₂ to HfO₂, which should shift nothing, yet its vacuum step lies 0.41 ± 0.05 V from that of the stack with no layer, for an unknown cause. So the zero of these shifts is unsure by about that much, and those from the blank were mostly more negative than the measured ones. This layer's mean shift is negative from the blank and positive from the stack with no layer, so the calculation doesn't show which way it moves a threshold.", "threshold_shift_of_all_cells_V": {"mean": -0.282, "standard_error": 0.087, "cells": 128, "mean_from_the_stack_with_no_layer": 0.128}, "r2SCAN": {"vacuum_step_hafnia_less_silica_eV": -2.271, "slab_gap_eV": 3.718, "highest_filled_state_shares": {"O": 0.95, "Si": 0.04, "Hf": 0.0, "Al": 0.0, "Ho": 0.01}, "lowest_empty_state_shares": {"O": 0.41, "Si": 0.0, "Hf": 0.59, "Al": 0.0, "Ho": 0.0}, "threshold_shift_V": 1.571, "largest_force_left_eV_per_angstrom": 0.051, "dopants": {"Al": {"effective_coordination_number": 4.03, "oxygen_bond_angstrom": 1.796, "share_of_its_oxygens_on_Si": 0.55, "share_of_its_oxygens_on_Hf": 0.25}, "Ho": {"effective_coordination_number": 5.25, "oxygen_bond_angstrom": 2.224, "share_of_its_oxygens_on_Si": 0.44, "share_of_its_oxygens_on_Hf": 0.41}}, "Si_O_Si_bridges": 38, "oxygens_on_one_Si": 20, "O_O_bonds": 0}, "structure_from_the_learned_potentials": {"cell_angstrom": [10.5, 10.5, 30.0], "elements": "O O O O O O Si Si O Si Si O Si Si O O O Si O O O O O Si O Si O O O O O O Si O O Si Si Si O Si O O O O Si O O O Si O O Si Si Si O Si O O O Si O Si O O O Si O O O Si O O O Hf O Hf O O Hf O O O O O Hf Hf O O O O O O Hf O Hf O O O O Hf O O O O O O Hf Hf Hf Hf O O Hf O O O Hf Hf O O O Hf O O O Hf Hf Hf O Hf O O O Hf Hf O O Hf O O O O O Hf O Al O O Ho Al O Ho O O Al O O O Al Ho Ho O O O Al Al O O Ho O O O Ho O", "tags": "010010110101110000001111100001100101110110010101000011100010001111111111211221122212122212112112111122211112121122222122212122222121121112112111111111111111111111111111111111", "positions_angstrom": [[6.141, 8.973, 7.365], [10.282, 2.283, 12.107], [9.391, 1.949, 9.125], [10.166, 5.298, 6.319], [2.77, 9.133, 11.303], [6.963, 2.756, 8.477], [8.323, 3.22, 9.29], [5.113, 6.015, 14.285], [1.742, 6.793, 5.547], [4.154, 9.7, 10.707], [8.683, 5.002, 6.925], [8.891, 0.26, 11.256], [10.334, 3.931, 16.187], [2.904, 10.07, 15.812], [5.403, 3.307, 6.519], [3.148, 7.397, 7.723], [1.824, 9.548, 8.048], [3.17, 6.574, 6.319], [3.683, 3.306, 8.497], [4.172, 9.455, 9.114], [5.373, 9.28, 11.754], [0.016, 8.666, 15.041], [0.95, 7.794, 9.993], [3.096, 3.801, 9.929], [5.195, 7.348, 10.294], [0.199, 6.823, 6.069], [8.494, 9.266, 6.641], [4.538, 7.1, 5.59], [6.724, 8.22, 5.069], [4.071, 3.288, 11.139], [5.048, 2.081, 13.059], [7.877, 6.436, 6.703], [0.592, 8.653, 8.635], [8.045, 3.374, 10.835], [10.077, 9.801, 9.118], [9.034, 0.423, 9.609], [1.749, 7.896, 11.403], [5.855, 7.689, 11.762], [7.638, 0.006, 8.879], [9.164, 1.24, 12.574], [4.132, 0.47, 15.292], [3.407, 5.007, 6.57], [8.854, 4.558, 8.498], [1.331, 4.228, 12.787], [5.357, 8.448, 6.008], [7.769, 1.8, 13.166], [4.016, 9.436, 6.35], [4.161, 0.791, 10.883], [8.147, 7.855, 5.859], [7.968, 3.675, 6.239], [6.979, 1.038, 6.532], [7.304, 10.127, 7.352], [3.875, 1.92, 11.973], [4.977, 5.784, 9.925], [7.429, 7.609, 11.993], [4.506, 4.257, 7.486], [0.11, 7.644, 7.471], [5.345, 5.358, 8.399], [8.961, 4.171, 15.361], [3.329, 9.028, 7.798], [9.567, 7.525, 5.091], [6.842, 2.643, 6.867], [5.912, 5.111, 11.012], [7.373, 9.405, 14.564], [5.115, 7.002, 15.544], [1.278, 8.078, 14.25], [3.374, 5.39, 9.956], [2.578, 8.952, 14.697], [1.489, 6.55, 14.532], [1.239, 2.913, 11.93], [2.448, 6.615, 12.008], [2.346, 1.824, 12.498], [10.274, 3.644, 24.929], [1.54, 6.799, 20.835], [10.263, 5.432, 21.286], [10.272, 10.334, 23.403], [5.023, 9.216, 23.116], [1.319, 2.878, 18.982], [4.95, 6.739, 20.868], [5.022, 6.494, 22.917], [5.023, 3.964, 23.107], [6.771, 3.645, 24.926], [5.104, 0.134, 19.222], [8.522, 9.219, 23.111], [5.066, 1.53, 20.77], [6.772, 5.083, 23.397], [10.275, 6.45, 24.869], [10.27, 1.201, 24.88], [6.774, 2.695, 21.05], [1.522, 9.214, 23.112], [8.479, 5.412, 19.465], [9.065, 10.084, 16.574], [1.522, 7.742, 24.5], [3.327, 5.404, 21.239], [3.242, 9.326, 19.44], [8.523, 3.969, 23.114], [10.304, 7.956, 21.108], [3.278, 7.94, 20.993], [3.72, 5.311, 17.198], [6.797, 9.236, 19.422], [5.03, 1.243, 22.919], [8.522, 6.497, 22.914], [3.27, 8.89, 24.931], [6.79, 0.112, 21.203], [3.374, 9.748, 17.346], [1.456, 5.481, 19.378], [6.828, 4.19, 19.595], [1.522, 2.495, 24.505], [8.55, 6.81, 20.857], [5.022, 7.743, 24.503], [10.283, 0.135, 21.191], [10.242, 2.672, 20.959], [10.275, 5.081, 23.397], [3.273, 6.448, 24.872], [1.527, 6.492, 22.914], [10.271, 8.892, 24.927], [3.272, 10.328, 23.402], [10.263, 9.356, 19.632], [6.772, 6.451, 24.871], [6.773, 8.892, 24.929], [8.524, 1.249, 22.919], [1.5, 1.591, 20.722], [1.524, 3.962, 23.11], [8.631, 8.23, 19.294], [3.274, 3.642, 24.928], [3.274, 5.08, 23.398], [8.522, 7.747, 24.499], [5.024, 2.497, 24.501], [3.275, 1.2, 24.872], [8.486, 1.552, 20.815], [1.519, 1.242, 22.922], [6.733, 5.361, 21.303], [5.213, 5.482, 19.285], [6.773, 10.335, 23.404], [5.348, 6.622, 17.456], [8.434, 2.888, 19.103], [5.285, 2.8, 18.989], [8.523, 2.496, 24.506], [6.56, 1.49, 16.254], [4.871, 8.012, 19.08], [6.777, 1.202, 24.88], [1.474, 8.325, 19.246], [3.176, 0.085, 21.085], [10.267, 4.278, 19.512], [6.464, 5.06, 14.294], [10.354, 10.378, 15.385], [0.711, 8.325, 12.67], [6.713, 8.542, 17.435], [8.831, 8.432, 13.311], [7.747, 5.444, 15.61], [6.719, 7.885, 20.908], [6.598, 3.654, 12.32], [3.288, 2.575, 20.778], [1.628, 3.249, 10.35], [1.426, 1.757, 17.506], [10.161, 4.686, 17.572], [8.444, 0.249, 19.189], [10.368, 2.257, 16.631], [2.937, 4.309, 16.003], [4.746, 1.309, 17.331], [3.258, 4.2, 19.197], [8.288, 7.11, 15.343], [6.833, 5.343, 17.162], [3.726, 5.007, 14.369], [7.88, 8.68, 16.112], [2.232, 5.536, 13.343], [1.351, 0.428, 18.937], [1.285, 4.146, 15.543], [8.381, 1.555, 17.333], [9.779, 0.277, 13.758], [2.992, 2.671, 16.992], [5.044, 6.909, 12.956], [6.143, 0.621, 14.254], [1.462, 0.403, 16.073]]}, "structure_after_r2SCAN": {"cell_angstrom": [10.5, 10.5, 30.0], "elements": "O O O O O O Si Si O Si Si O Si Si O O O Si O O O O O Si O Si O O O O O O Si O O Si Si Si O Si O O O O Si O O O Si O O Si Si Si O Si O O O Si O Si O O O Si O O O Si O O O Hf O Hf O O Hf O O O O O Hf Hf O O O O O O Hf O Hf O O O O Hf O O O O O O Hf Hf Hf Hf O O Hf O O O Hf Hf O O O Hf O O O Hf Hf Hf O Hf O O O Hf Hf O O Hf O O O O O Hf O Al O O Ho Al O Ho O O Al O O O Al Ho Ho O O O Al Al O O Ho O O O Ho O", "tags": "010010110101110000001111100001100101110110010101000011100010001111111111211221122212122212112112111122211112121122222122212122222121121112112111111111111111111111111111111111", "positions_angstrom": [[6.141, 8.973, 7.365], [10.252, 2.326, 12.069], [9.391, 1.949, 9.125], [10.166, 5.298, 6.319], [2.674, 9.263, 11.27], [6.963, 2.756, 8.477], [8.324, 3.22, 9.279], [5.024, 6.122, 14.127], [1.742, 6.793, 5.547], [4.069, 9.814, 10.674], [8.683, 5.002, 6.925], [8.86, 0.276, 11.233], [10.218, 4.132, 15.986], [2.806, 10.327, 15.62], [5.403, 3.307, 6.519], [3.148, 7.397, 7.723], [1.824, 9.548, 8.048], [3.17, 6.574, 6.319], [3.683, 3.306, 8.497], [4.172, 9.455, 9.114], [5.303, 9.376, 11.683], [-0.022, 8.73, 15.035], [0.924, 7.792, 9.982], [3.036, 3.869, 9.874], [5.229, 7.383, 10.197], [0.199, 6.823, 6.069], [8.494, 9.266, 6.641], [4.538, 7.1, 5.59], [6.724, 8.22, 5.069], [3.977, 3.41, 11.116], [5.066, 2.184, 12.941], [7.877, 6.436, 6.703], [0.592, 8.653, 8.635], [8.044, 3.407, 10.822], [10.077, 9.801, 9.118], [9.033, 0.424, 9.588], [1.708, 7.984, 11.377], [5.835, 7.801, 11.649], [7.638, 0.006, 8.879], [9.132, 1.281, 12.518], [4.033, 0.705, 15.077], [3.407, 5.007, 6.57], [8.854, 4.558, 8.498], [1.178, 4.4, 12.629], [5.357, 8.448, 6.008], [7.744, 1.834, 13.134], [4.016, 9.436, 6.35], [4.043, 0.901, 10.838], [8.147, 7.855, 5.859], [7.968, 3.675, 6.239], [6.979, 1.038, 6.532], [7.304, 10.127, 7.352], [3.824, 2.045, 11.933], [4.956, 5.815, 9.903], [7.404, 7.746, 11.911], [4.506, 4.257, 7.486], [0.11, 7.644, 7.471], [5.345, 5.358, 8.399], [8.804, 4.294, 15.202], [3.329, 9.028, 7.798], [9.567, 7.525, 5.091], [6.842, 2.643, 6.867], [5.853, 5.138, 11.024], [7.377, 9.529, 14.452], [5.003, 7.159, 15.349], [1.239, 8.183, 14.209], [3.337, 5.458, 9.891], [2.506, 9.133, 14.583], [1.532, 6.671, 14.491], [1.176, 3.019, 11.867], [2.464, 6.733, 11.959], [2.312, 2.004, 12.521], [10.114, 4.031, 24.671], [1.38, 7.151, 20.575], [10.11, 5.791, 21.03], [10.112, 10.721, 23.146], [4.862, 9.603, 22.859], [1.202, 3.204, 18.754], [4.788, 7.078, 20.622], [4.862, 6.881, 22.66], [4.863, 4.352, 22.85], [6.61, 4.032, 24.669], [4.952, 0.456, 18.997], [8.362, 9.606, 22.853], [4.93, 1.892, 20.512], [6.612, 5.47, 23.14], [10.115, 6.837, 24.611], [10.11, 1.588, 24.623], [6.634, 3.059, 20.783], [1.361, 9.602, 22.854], [8.354, 5.742, 19.204], [9.016, 10.233, 16.514], [1.361, 8.129, 24.243], [3.165, 5.753, 20.99], [3.082, 9.662, 19.228], [8.363, 4.356, 22.857], [10.146, 8.31, 20.851], [3.117, 8.29, 20.776], [3.548, 5.571, 17.007], [6.631, 9.554, 19.191], [4.87, 1.63, 22.662], [8.362, 6.884, 22.657], [3.109, 9.277, 24.673], [6.633, 0.474, 20.962], [3.285, 10.065, 17.158], [1.316, 5.807, 19.141], [6.69, 4.532, 19.286], [1.362, 2.882, 24.248], [8.394, 7.142, 20.598], [4.862, 8.13, 24.246], [10.13, 0.487, 20.924], [10.081, 3.027, 20.697], [10.114, 5.468, 23.14], [3.113, 6.835, 24.615], [1.367, 6.879, 22.657], [10.11, 9.279, 24.67], [3.112, 10.716, 23.145], [10.106, 9.687, 19.371], [6.612, 6.838, 24.614], [6.613, 9.28, 24.672], [8.363, 1.636, 22.662], [1.353, 1.939, 20.484], [1.364, 4.349, 22.853], [8.47, 8.558, 19.054], [3.114, 4.029, 24.67], [3.113, 5.467, 23.14], [8.361, 8.134, 24.242], [4.864, 2.884, 24.244], [3.115, 1.587, 24.614], [8.329, 1.909, 20.55], [1.358, 1.629, 22.665], [6.598, 5.722, 21.032], [5.038, 5.789, 19.073], [6.612, 10.722, 23.147], [5.192, 6.888, 17.263], [8.284, 3.195, 18.8], [5.128, 3.115, 18.734], [8.363, 2.883, 24.248], [6.464, 1.608, 16.061], [4.69, 8.324, 18.849], [6.617, 1.589, 24.622], [1.322, 8.651, 19.0], [3.013, 0.44, 20.856], [10.136, 4.615, 19.247], [6.373, 5.181, 14.207], [10.292, 10.45, 15.298], [0.643, 8.375, 12.636], [6.572, 8.717, 17.238], [8.802, 8.507, 13.231], [7.624, 5.592, 15.509], [6.554, 8.238, 20.672], [6.627, 3.725, 12.304], [3.146, 2.921, 20.556], [1.568, 3.298, 10.281], [1.324, 2.027, 17.305], [10.059, 5.006, 17.303], [8.262, 0.57, 18.958], [10.258, 2.498, 16.499], [2.806, 4.521, 15.829], [4.636, 1.592, 17.102], [3.111, 4.521, 18.994], [8.212, 7.235, 15.253], [6.66, 5.52, 17.045], [3.66, 5.1, 14.22], [7.831, 8.818, 16.006], [2.152, 5.633, 13.238], [1.234, 0.747, 18.711], [1.168, 4.292, 15.325], [8.282, 1.778, 17.098], [9.759, 0.301, 13.673], [2.88, 2.909, 16.793], [5.002, 7.023, 12.818], [6.077, 0.678, 14.118], [1.358, 0.631, 15.885]]}, "notes_on_the_results": {"known_limit": "Where our DFT code holds a lanthanide's 4f shell in the core, it uses pslibrary's PAW files with an added f projector. That projector was set by agreement with VASP, so a repeat in VASP isn't wholly independent. "}, "run_times": ["melt and quench of 2 cells with the learned potential PET-MAD, 64 runs (174 atoms): 2,247 to 5,195 s each on 4 vCPUs (AMD EPYC, Intel Xeon).", "r²SCAN relaxation in our DFT code, 128 runs (174 atoms): 154 to 872 s each on 16 vCPUs (AMD EPYC, Intel Xeon).", "HSE06 single point in our DFT code, 4 runs (174 atoms): 819 to 1,365 s each on 16 vCPUs (AMD EPYC, Intel Xeon)."]}